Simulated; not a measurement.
{"title": "A matched pair for the selective deposition of Ru: Ru(tmm)(CO)₃, with SiMe₃(NMe₂) as the inhibitor, on Ru(0001) and on chlorinated cristobalite", "precursor": "Ru(tmm)(CO)₃ [tricarbonyl(trimethylenemethane)ruthenium]", "inhibitor": "SiMe₃(NMe₂) [(dimethylamino)trimethylsilane]", "co-reactant": "H₂ [hydrogen]", "series": ["Selective deposition: Ru(tmm)(CO)₃ [tricarbonyl(trimethylenemethane)ruthenium], after SiMe₃(NMe₂) [(dimethylamino)trimethylsilane], on two surfaces. The first is bare Ru(0001), and the second is each member in turn"], "method": "Plane-wave PAW DFT, on periodic slabs. Learned potentials quenched any glass and proposed the poses and paths, and r²SCAN+rVV10 refined the lowest, so it gives the structures, bond lengths and charges. The other functionals' energies are single points on those structures, with hybrids only where the slab has a gap. A lower pose or path may exist, and only a few sorts of first reaction were searched. On a layer those were up to three sorts at what is left of the surface, and one attack on the inhibitor.", "known_errors": "Such calculations failed our test of whether they predict a measured selectivity. A kinetic rule, which we fixed beforehand, turned their energies into a call of growth on one surface, on the other, or with no selectivity. It was right for 22 of 50 published cases (44%), where always saying “no selectivity” is right for 25. Of the 25 selective cases it got 6 and had 3 backwards, and it called 9 of the other 25 selective. Where all the functionals agreed it was right for 19 of 38. On 24 further cases it got 11, as does that same guess. This tests the slabs, the energies and that rule together, and says nothing of any one energy's accuracy. The simpler comparisons of rates that are given here weren't tested themselves, and neither they nor the methods' agreement should be read as a forecast of whether or where a film grows. Each surface is one small, ideal patch, which is taken to stay as it is. A rate is that of the most reactive site that was found, however scarce, so a face with few such sites can seem as reactive as one with many. Steps, grain boundaries, dirt, later reactions, the precursor's decomposition in the gas and the growth of nuclei are left out, so a ratio of first steps' rates isn't a film's selectivity. This method's transition states missed our check against measurements: r²SCAN+rVV10 put 18 of 19, mostly of small molecules on silicon and metals, lower against the gas than experiments do, and was off by 0.38 eV on average (76% of their mean size, or 3.7 decades in a rate at 250 °C), and rev-vdW-DF2 by 0.30 eV (59%). A second check judged r²SCAN+rVV10's mean errors by pass marks that we fixed beforehand. Its measurements are mostly of small molecules, and its desorptions mostly of weakly bound ones, near 200 K. The 55 free-energy barriers to desorption from metals were 22% off, mostly too high, which passes, but is no better than guessing one value for all (rev-vdW-DF2 was 30% off, mostly too low, and misses). Without Au and Ag r²SCAN+rVV10's error is 32%, which would miss. The 31 on bare oxides and graphite were 18% off, which passes (rev-vdW-DF2 was 29% off, and misses). The 20 prefactors of desorption were 1.5 decades off, mostly too high, which only just passes, but is no better than guessing one value for all. The 16 free-energy barriers to a first reaction on metals were 26% off, mostly too low, which misses (rev-vdW-DF2 was 26% off, mostly too low, and misses). The 14 free-energy barriers to a layer's decomposition on metals were 51% off, mostly too high, which misses, and is no better than guessing one value for all (rev-vdW-DF2 was 50% off, and misses). The worst was four times too high, in a perfect layer that left its fragments no free site, and 3 more layers gave no value. The 10 chances that a precursor reacts at a collision were 4.2 decades off, too high in 8, which misses, and is no better than guessing one value for all (rev-vdW-DF2 was 4.0 decades off, too high in 8, and misses). About half of those references are our estimates from the dose that saturates a face, whereas the calculation is for its best site. The 12 chances that H₂ or CH₄ reacts at a collision with a metal were 1.6 decades off, too high in 12, which passes (rev-vdW-DF2 was 1.0 decades off, too high in 10, and passes). The 43 full layers' densities were 27% off, which misses. On metals the outcome was right for 42 of 43 molecules that react on heating, and 18 of 27 that leave whole, which misses. Another 5 of its slowest cases hadn't ended. No rate was checked for a precursor of Mo, Ru or Hf, on a native oxide, or for any precursor on a layer.", "definitions": "Energies are electronic ones, in eV, with no zero-point term. A binding energy, a top and a reaction energy count from the surface and the molecule apart, and are negative where they lie lower. A reaction's top is its highest saddle, or what stands in for one, and its products may lie higher still. Its barrier is that top above the whole molecule's bound state, as it's given. No barrier was searched between that state and the gas or a path's start, so the desorption barrier is taken as the binding's size. A reaction's values are those of the site where its path was followed, and its product may lie lower at another. A table of the fastest reaction's rates takes each method's own fastest at each temperature. But on a layer each reaction's way in from the gas was followed too, and gives the top where it's the harder step. A layer's loss counts from the intact layer, with any co-reactant apart. It's that of one of the better-held molecules, so a weaker one may go sooner, and the last ones later. A method that has no value for it is given r²SCAN+rVV10's in the fates. Those and the uptakes are a freshly dosed layer's, before any co-reactant. A star marks what is bound to the surface, and ·H a molecule or ligand that has taken up a hydrogen.", "rates": {"about": "Rates are by transition-state theory, from each named method's energies on r²SCAN+rVV10's structures, with a value for each temperature. The spread is the range of the methods' logarithms. rev-vdW-DF2 and optB88-vdW are close kin, so their agreement shows little. Gases are ideal, with their translation, rigid rotation, symmetry number and spin. Calculated vibrations are r²SCAN+rVV10's harmonic ones, of the whole molecule and of the surface's light atoms that it engages. A small imaginary one counts as real, and any under 50 cm⁻¹ is raised to that. Estimated vibrations come from a rule of ours, which turns a gas's rigid motions into soft vibrations and is fitted to calculated ones, so their prefactors are only typical ones. On 919 calculated states, most of them outside that fit, it misses the free energy's thermal part by 12% on average (about 13-fold in a rate at 280 °C), and by far more with bulky ligands, so it's shifted to match a like calculated state where there is one. For a bulky precursor that is bonded or reacting on an insulator's layer, that shift instead comes from fits of ours to how tightly its structure is held, made on about 4,000 calculated states. With each face left out in turn, they miss those states' thermal part by 5% on average (about threefold in a rate at 250 °C). They're less sure in the most crowded states, and at a top that is no saddle. On a conductor's layer the same fits are used, and are less sure, since they were made on insulators. They're corrected there by half of their mean miss on the clean face, for that precursor or else for others. Every site is taken to cover 0.2 nm², to match the calculated one, to ignore its neighbours and to trap each molecule that strikes it while it's empty. Desorption follows from that by detailed balance. “At once” marks a constant over kT/h, about 10¹³ s⁻¹, where this theory fails and no spread is given. A reaction's rate is how fast an unreacted site is converted for good, if that were its only reaction. A product can fall back until its by-product leaves, or until a further step uses it up, which is assumed to take a second. Only the time that a site spends unreacted is counted, unless a reaction's note says otherwise, so a rate can exceed that step's. A layer's group that leaves as a molecule counts as lost only once it's in the gas. An H atom that splits off an arriving molecule on a metal is assumed not to return. The rate includes the wait for a molecule, so it can't exceed the collisions, and methods that all reach that limit may still differ on the barrier. Tunnelling, other conformers and a weakly bound molecule's free gliding are left out, so the spread isn't the whole error. These are single steps on an ideal face, and not rates of growth.", "celsius": [150, 250, 350], "pressures_Pa": {"precursor": 10, "inhibitor": 100, "co-reactant": 100}}, "surfaces": {"Ru(0001)": {"is": "bare Ru(0001)", "work_function_eV": {"r²SCAN+rVV10": 5.15}}, "chlorinated cristobalite": {"is": "α-cristobalite SiO₂(101) with 4.9 Cl per nm²", "slab's_band_edges_from_the_vacuum_eV": {"r²SCAN+rVV10": {"highest_filled": -8.57, "lowest_empty": -1.79}, "HSE06-D3(BJ)": {"highest_filled": -9.26, "lowest_empty": -1.52}}}}, "precursor_on_the_clean_surfaces": {"Ru(0001)": {"cell": "1.01 nm², 64 atoms before the gas, 3×3 k-points and 540 eV", "doubts": ["Some of these results are doubtful; see the notes after them."], "whole_molecule": {"held_by": "10 bonds between its C and the face's Ru, 3 bonds between its Ru and the face's Ru and 1 bond between its O and the face's Ru", "shortest_distances_Å": {"its C to the face's Ru": 2.0, "its Ru to the face's Ru": 2.66, "its O to the face's Ru": 2.19}, "its_most_stretched_bond": "Ru–C, by 61%", "bader_charge_of_the_bound_molecule_e": -1.39, "binding_energy_eV": {"r²SCAN+rVV10": -4.17, "rev-vdW-DF2": -3.54, "optB88-vdW": -3.2, "spread": "0.97 eV (23%)"}, "vibrations": "calculated", "desorption": {"log10_prefactor_per_second_at_250_C": 18.9, "log10_rate_constant_per_second": {"r²SCAN+rVV10": [-32.3, -22.5, -15.8], "rev-vdW-DF2": [-24.7, -16.3, -10.7], "optB88-vdW": [-20.7, -13.1, -8.0], "spread": [11.6, 9.4, 7.8]}}}, "fastest_reaction_by_r²SCAN+rVV10_at_250_C": {"equation": "Ru(tmm)(CO)₃ → C₇H₅O₃Ru* + H*, by C–H scission", "doubts": ["Its top is the highest structure on the lowest way through all that DFT's search calculated, and may be no true saddle.", "Some of these results are doubtful; see the notes after them."], "sort": "scission of one of its C–H bonds", "lengths_at_its_top_Å": {"C–H, parting": 1.57}, "bader_charge_of_the_gas's_atoms_at_its_end_e": -1.74, "reaction_energy_eV": {"r²SCAN+rVV10": -4.55, "rev-vdW-DF2": -3.88, "optB88-vdW": -3.49, "spread": "1.06 eV (23%)"}, "vibrations": "calculated", "log10_prefactor_per_second_at_250_C": 13.1, "notes_on_the_results": {"doubts": ["An approximate top stands in for its transition state, so its rate is rough."]}}, "other_reactions": [{"equation": "Ru(tmm)(CO)₃ → Ru(tmm)(CO)₂* + CO*", "doubts": ["Some of these results are doubtful; see the notes after them."], "r²SCAN+rVV10": {"reaction_energy_eV": -4.26}, "notes_on_the_results": {"doubts": ["At 250 °C its product mostly falls back.", "Its top has no imaginary vibration among the atoms that were moved, so it's very flat, or needs more of the face to move.", "Its reaction energy is that of a lower form of the product, to which no way was calculated."]}}], "notes_on_the_results": {"doubts": ["The bound molecule has a bond far longer than in the gas (Ru–C, by 61%), so it's only loosely called whole. Its binding, and the barriers that count from it, are those of a molecule that has already opened or partly come apart."]}}, "chlorinated cristobalite": {"whole_molecule": {"held_by": "no bond or hydrogen bond, going by distances", "shortest_distances_Å": {"its O to the face's Cl": 3.18}, "bader_charge_of_the_bound_molecule_e": -0.02, "binding_energy_eV": {"r²SCAN+rVV10": -0.48, "rev-vdW-DF2": -0.37, "optB88-vdW": -0.6, "HSE06-D3(BJ)": -0.49, "ωB97M-V": -0.53, "spread": "0.23 eV (48%)"}, "vibrations": "calculated", "desorption": {"log10_rate_constant_per_second": {"r²SCAN+rVV10": [12.8, "at once", "at once"], "rev-vdW-DF2": ["at once", "at once", "at once"], "optB88-vdW": [11.3, 12.5, "at once"], "HSE06-D3(BJ)": [12.6, "at once", "at once"], "ωB97M-V": [12.1, "at once", "at once"]}}}, "fastest_reaction_by_r²SCAN+rVV10_at_250_C": {"equation": "Ru(tmm)(CO)₃ → Ru(tmm)(CO)₂* + CO", "sort": "loss of its CO to the gas", "lengths_at_its_top_Å": {"Ru–C, parting": 3.05, "Ru–Cl, forming": 3.05}, "reaction_energy_with_the_by_product_in_the_gas_eV": {"r²SCAN+rVV10": 1.34, "rev-vdW-DF2": 1.38, "optB88-vdW": 1.15, "HSE06-D3(BJ)": 1.24, "ωB97M-V": 1.01, "spread": "0.37 eV (28%)"}, "desorption_barrier_of_the_by_product_eV": {"r²SCAN+rVV10": 0.18, "rev-vdW-DF2": 0.12, "optB88-vdW": 0.21, "HSE06-D3(BJ)": 0.16, "ωB97M-V": 0.18, "spread": "0.09 eV (50%)"}, "vibrations": "calculated", "log10_prefactor_per_second_at_250_C": 14.3}}}, "inhibitor_on_the_clean_surfaces": {"Ru(0001)": {"cell": "1.01 nm², 64 atoms before the gas, 3×3 k-points and 510 eV", "whole_molecule": {"held_by": "1 bond between its N and the face's Ru", "shortest_distances_Å": {"its N to the face's Ru": 2.35}, "its_most_stretched_bond": "Si–N, by 5%", "bader_charge_of_the_bound_molecule_e": 0.03, "binding_energy_eV": {"r²SCAN+rVV10": -1.45, "rev-vdW-DF2": -1.1, "optB88-vdW": -1.15, "spread": "0.35 eV (24%)"}, "vibrations": "calculated", "desorption": {"log10_prefactor_per_second_at_250_C": 18.7, "log10_rate_constant_per_second": {"r²SCAN+rVV10": [1.7, 5.0, 7.2], "rev-vdW-DF2": [5.9, 8.4, 10.0], "optB88-vdW": [5.3, 7.9, 9.6], "spread": [4.2, 3.4, 2.8]}}}, "fastest_reaction_by_r²SCAN+rVV10_at_250_C": {"equation": "SiMe₃(NMe₂) → C₅H₁₄NSi* + H*, by C–H scission", "doubts": ["Some of these results are doubtful; see the notes after them."], "sort": "scission of one of its C–H bonds", "lengths_at_its_top_Å": {"C–H, parting": 1.45}, "bader_charge_of_the_gas's_atoms_at_its_end_e": -0.6, "reaction_energy_eV": {"r²SCAN+rVV10": -2.25, "rev-vdW-DF2": -1.81, "optB88-vdW": -1.68, "spread": "0.57 eV (25%)"}, "vibrations": "calculated", "log10_prefactor_per_second_at_250_C": 12.0, "notes_on_the_results": {"doubts": ["Its reaction energy is that of a lower form of the product, to which no way was calculated."]}}, "other_reactions": [{"equation": "SiMe₃(NMe₂) → SiMe₃* + NMe₂*", "doubts": ["Some of these results are doubtful; see the notes after them."], "r²SCAN+rVV10": {"reaction_energy_eV": -2.14}, "notes_on_the_results": {"doubts": ["No path was found.", "On its path the molecule comes near its periodic image, so the values include that contact.", "Its reaction energy is that of a lower form of the product, to which no way was calculated."]}}]}, "chlorinated cristobalite": {"whole_molecule": {"held_by": "no bond or hydrogen bond, going by distances", "shortest_distances_Å": {"its N to the face's Cl": 3.2}, "bader_charge_of_the_bound_molecule_e": 0.01, "binding_energy_eV": {"r²SCAN+rVV10": -0.41, "rev-vdW-DF2": -0.38, "optB88-vdW": -0.58, "HSE06-D3(BJ)": -0.48, "ωB97M-V": -0.46, "spread": "0.20 eV (49%)"}, "vibrations": "calculated", "desorption": {"log10_rate_constant_per_second": {"r²SCAN+rVV10": ["at once", "at once", "at once"], "rev-vdW-DF2": ["at once", "at once", "at once"], "optB88-vdW": [10.9, 12.0, 12.7], "HSE06-D3(BJ)": [12.1, 12.9, "at once"], "ωB97M-V": [12.3, "at once", "at once"]}}}, "fastest_reaction_by_r²SCAN+rVV10_at_250_C": {"equation": "Cl* + SiMe₃(NMe₂) → NMe₂* + SiMe₃Cl", "sort": "a swap of its NMe₂ for the face's Cl", "lengths_at_its_top_Å": {"Cl–Si, parting": 2.47, "Si–N, parting": 2.21, "Si–Cl, forming": 2.31, "N–Si, forming": 1.86}, "reaction_energy_with_the_by_product_in_the_gas_eV": {"r²SCAN+rVV10": -0.37, "rev-vdW-DF2": -0.35, "optB88-vdW": -0.4, "HSE06-D3(BJ)": -0.4, "ωB97M-V": -0.4, "spread": "0.05 eV (14%)"}, "the_same_with_the_product_settled_to_a_lower_form_which_the_rates_do_not_use_eV": {"r²SCAN+rVV10": -0.49, "rev-vdW-DF2": -0.46, "optB88-vdW": -0.52, "HSE06-D3(BJ)": -0.5, "ωB97M-V": -0.52, "spread": "0.06 eV (12%)"}, "desorption_barrier_of_the_by_product_eV": {"r²SCAN+rVV10": 0.24, "rev-vdW-DF2": 0.23, "optB88-vdW": 0.36, "HSE06-D3(BJ)": 0.31, "ωB97M-V": 0.28, "spread": "0.13 eV (54%)"}, "vibrations": "calculated", "log10_prefactor_per_second_at_250_C": 9.2}, "other_reactions": [{"equation": "SiMe₃(NMe₂) → SiMe₃* + NMe₂*, opening one of the face's Si–O bonds", "r²SCAN+rVV10": {"reaction_energy_eV": 2.05}, "notes_on_the_results": {"doubts": ["At 250 °C its product mostly falls back."]}}]}}, "inhibitor_layers": {"Ru(0001)": {"form": "a layer of SiC₅H₁₄N from SiMe₃(NMe₂), held by C–Ru and N–Ru bonds (SiMe₃(NMe₂) → SiC₅H₁₄N* + ½ H₂)", "molecules_in_the_cell": 3, "molecules_per_nm2": 1.9, "height_Å": 5.4, "bonds_to_the_face": {"C–Ru": {"for_each_molecule": 3.0, "mean_Å": 2.33}, "N–Ru": {"for_each_molecule": 1.0, "mean_Å": 2.34}}, "share_of_the_face_hidden_from_above": 0.8, "widest_opening_from_above_Å": 1.8, "widest_opening_with_one_missing_Å": 7.6, "energy_of_adding_the_first_eV": {"r²SCAN+rVV10": -1.65, "rev-vdW-DF2": -1.35, "optB88-vdW": -1.29, "spread": "0.36 eV (22%)"}, "loss_by_heat": {"equation": "C₅H₁₄NSi* → CH₂* + C₄H₁₂NSi*", "doubts": ["Only the scission of one of each molecule's Si–C bonds was searched. Its other bonds may part far sooner.", "Some of these results are doubtful; see the notes after them."], "reaction_energy_eV": {"r²SCAN+rVV10": -0.73, "rev-vdW-DF2": -0.68, "optB88-vdW": -0.59, "spread": "0.14 eV (19%)"}, "vibrations": "calculated and estimated", "log10_rate_of_crossing_its_top_per_molecule_per_second": {"r²SCAN+rVV10": [10.1, 10.6, 11.0], "rev-vdW-DF2": [10.3, 10.8, 11.1], "optB88-vdW": [9.4, 10.1, 10.5], "spread": [0.9, 0.7, 0.6]}, "notes_on_the_results": {"doubts": ["By r²SCAN+rVV10 at 250 °C its product mostly falls back, so its rate of crossing is an upper limit on its decomposing by this path.", "Another proposed path, which might be lower, came to nothing in DFT.", "In C₅H₁₄NSi* → CH₂* + C₄H₁₂NSi* nothing was followed to the gas. Its products were reached by no joined path, and may still lie far above their lowest places. So the molecule may decompose nearly as fast as it crosses that top.", "Its reaction energy is that of a lower form of the product, to which no way was calculated."]}}, "loss_by_H₂": {"equation": "C₅H₁₄NSi* + H₂ → SiMe₃(NMe₂) + H*", "doubts": ["Some of these results are doubtful; see the notes after them."], "reaction_energy_with_the_by_product_in_the_gas_eV": {"r²SCAN+rVV10": 0.61, "rev-vdW-DF2": 0.45, "optB88-vdW": 0.54, "spread": "0.16 eV (26%)"}, "vibrations": "calculated", "log10_rate_per_molecule_per_second": {"r²SCAN+rVV10": [-1.6, 2.5, 4.5], "rev-vdW-DF2": [1.6, 3.6, 3.9], "optB88-vdW": [2.0, 3.4, 3.5], "spread": [3.6, 1.1, 1.0]}, "notes_on_the_results": {"doubts": ["This is of H₂'s binding. The face has rearranged under the bound molecule, in that 2 of its Ru–C and 1 of its Ru–H bonds parted. The binding includes that, and no barrier to it was searched for.", "This is of H₂'s binding. The bound molecule has a bond far longer than in the gas (H–H, by 31%), so it's only loosely called whole.", "The layer is crowded, in that its weakest molecule gains 0.4 eV less than a lone one in r²SCAN+rVV10. Any one molecule's loss can relieve that, so a fast loss may only thin the layer."]}}}, "chlorinated cristobalite": {"no_layer": "No layer was built, since by r²SCAN+rVV10 the whole molecule leaves within a second even at 100 °C, and no reaction that was found would leave a lasting product within an hour at 1 kPa and up to 400 °C."}}, "precursor_on_a_full_layer": {"Ru(0001)": {"note": "These take the layer as given, though r²SCAN+rVV10 doesn't show it to stay at 150 or 250 or 350 °C.", "cell": "1.57 nm², with 163 atoms in the slab and its layer, 2×2 k-points and a cutoff of 540 eV", "not_searched": ["No attack on the inhibitor was searched, since none of the usual sorts suits it and this precursor."], "whole_molecule": {"held_by": "no bond or hydrogen bond, going by distances", "shortest_distances_Å": {"its O to an inhibitor's H": 2.4}, "height_of_its_Ru_above_the_undisturbed_layer's_highest_heavy_atom_Å": 2.3, "bader_charge_of_the_bound_molecule_e": -0.02, "binding_energy_eV": {"r²SCAN+rVV10": -0.45, "rev-vdW-DF2": -0.33, "optB88-vdW": -0.55, "spread": "0.22 eV (49%)"}, "vibrations": "estimated", "desorption": {"log10_rate_constant_per_second": {"r²SCAN+rVV10": ["at once", "at once", "at once"], "rev-vdW-DF2": ["at once", "at once", "at once"], "optB88-vdW": [12.3, "at once", "at once"]}}}, "notes_on_the_results": {"doubts": ["The whole precursor binds more strongly once it has entered between the inhibitors, which is listed as a reaction."]}}}, "precursor_on_a_layer_with_one_molecule_missing": {"Ru(0001)": {"note": "These take the layer as given, though r²SCAN+rVV10 doesn't show it to stay at 150 or 250 or 350 °C.", "cell": "1.57 nm², with 142 atoms in the slab and its layer, 2×2 k-points and a cutoff of 540 eV", "not_searched": ["No further reaction was searched, since in the learned potential the precursor reacts freely with the face itself."], "whole_molecule": {"held_by": "bonding of its C to the face's Ru, bonding of its Ru to the face's Ru and bonding of its O to the face's Ru", "shortest_distances_Å": {"its Ru to the face's Ru": 2.62, "its C to the face's Ru": 1.95}, "height_of_its_Ru_above_the_undisturbed_layer's_highest_heavy_atom_Å": -2.3, "bader_charge_of_the_bound_molecule_e": -1.38, "binding_energy_eV": {"r²SCAN+rVV10": -3.9, "rev-vdW-DF2": -3.33, "optB88-vdW": -3.19, "spread": "0.71 eV (18%)"}, "vibrations": "estimated", "desorption": {"log10_prefactor_per_second_at_250_C": 19.0, "log10_rate_constant_per_second": {"r²SCAN+rVV10": [-27.3, -18.4, -12.4], "rev-vdW-DF2": [-20.4, -12.9, -7.8], "optB88-vdW": [-18.8, -11.6, -6.7], "spread": [8.5, 6.8, 5.7]}}}, "fastest_reaction_by_r²SCAN+rVV10_at_250_C": {"equation": "Ru(tmm)(CO)₃ → Ru(tmm)(CO)₂* + CO*", "doubts": ["Some of these results are doubtful; see the notes after them."], "sort": "scission of its Ru–CO bond", "reaction_energy_eV": {"r²SCAN+rVV10": -3.65, "rev-vdW-DF2": -2.98, "optB88-vdW": -2.99, "spread": "0.67 eV (18%)"}, "vibrations": "estimated", "notes_on_the_results": {"doubts": ["Its energy rises all the way to its products, with no transition state. By r²SCAN+rVV10 at 250 °C its product mostly falls back, so its rate rests on the assumed further step, and would be higher if that is quicker, as when its parts move apart on the metal or one of them desorbs."]}}}}, "comparison": {"about": "These are calculated steps on ideal slabs, and no forecast of whether or where a film grows, even where the methods agree. A rule that we built on such steps called 22 of 50 published cases of selective deposition rightly (44%), where always saying “no selectivity” gets 25. What follows comes from the same states as the rates above. The precursor's uptake is how often an empty site gains it for at least a second. Where the bound molecule stays that long, every collision is assumed to count, less any that a calculated saddle before that state turns back. Otherwise it's the collisions times the chance of its likeliest reaction that leaves its central atom there. It has a range where a product can fall back or carry that atom off, or where the whole molecule, if it ignored its neighbours, would fill most sites but leaves within a second, as the further step that uses that state up takes a second or no time. Where r²SCAN+rVV10 has a by-product leave within that second, its calculated exit is the further step, and gives no range. By our own criterion the inhibitor stays where a lone molecule takes the layer's form within 100 s at 100 Pa, and then can't return to the gas within a second. A form that loses an H to a metal, or an acidic one to a bare metallic nitride's N or a metal's adsorbed O (whose hop to the metal is assumed), stays instead unless it's over 0.2 eV uphill in free energy, with that H adsorbed or gone as H₂ at 0.1 Pa, and always where we lack the H's energy. The layer is then taken to be complete, unless heat removes one of its molecules, or takes one over the top of a scission on a metal (other than a β hydrogen's), within a second, which may only thin it, and the precursor then has no rate. Nor has it where a form that wouldn't last crosses such a top, or loses one of two fragments other than H, sooner than it returns to the gas. Otherwise, where no form stays the surface is taken to be clean, though a few molecules may still break there, and where only another form does, whose layer wasn't calculated, the precursor has no rate. A layer is full by our own cut-off on what a further molecule gains, and a missing molecule's site is as it was before the inhibitor came. Further bonds, cross-links and reactions of a molecule's leftover ligands are left out, and only a few sorts of loss were searched. A form that has given off a by-product is assumed not to return, though on a hydroxylated oxide it might, by taking a neighbouring OH's proton.", "the_inhibitor's_fate": {"Ru(0001)": {"note": "These leave out a possible way of decomposing, which wasn't searched.", "r²SCAN+rVV10": ["thins or decomposes", "thins or decomposes", "thins or decomposes"], "rev-vdW-DF2": ["thins or decomposes", "thins or decomposes", "thins or decomposes"], "optB88-vdW": ["thins or decomposes", "thins or decomposes", "thins or decomposes"]}, "chlorinated cristobalite": {"r²SCAN+rVV10": ["reacts too slowly to stay", "reacts too slowly to stay", "reacts too slowly to stay"], "rev-vdW-DF2": ["reacts too slowly to stay", "reacts too slowly to stay", "reacts too slowly to stay"], "optB88-vdW": ["reacts too slowly to stay", "reacts too slowly to stay", "reacts too slowly to stay"], "HSE06-D3(BJ)": ["reacts too slowly to stay", "reacts too slowly to stay", "reacts too slowly to stay"], "ωB97M-V": ["reacts too slowly to stay", "reacts too slowly to stay", "reacts too slowly to stay"]}}, "log10_of_the_precursor's_uptake_on_Ru(0001)_over_that_on_chlorinated cristobalite": {"without the inhibitor": {"r²SCAN+rVV10": [20.6, 17.2, 14.9], "rev-vdW-DF2": [21.4, 17.9, 15.5], "optB88-vdW": [17.6, 14.8, 12.9], "spread": [3.8, 3.1, 2.6]}}, "at_250_C": {"the inhibitor": "By r²SCAN+rVV10, on Ru(0001) the inhibitor thins or decomposes, and on chlorinated cristobalite it reacts too slowly to stay. On Ru(0001) heat breaks up a better-held molecule of the layer in very roughly 10^-11 s (C₅H₁₄NSi* → CH₂* + C₄H₁₂NSi*, -0.7 eV), though its fragments may rejoin. What that leaves can differ from the calculated gap. On Ru(0001) H₂ removes a better-held molecule of the layer in about 10^-3 s (C₅H₁₄NSi* + H₂ → SiMe₃(NMe₂) + H*, +0.6 eV), which may only thin it, as it's crowded. What that leaves can differ from the calculated gap.", "without the inhibitor": "By r²SCAN+rVV10, on Ru(0001) the precursor binds by 4.2 eV and stays, and is assumed to be taken up at every collision, which is an upper limit, as any barrier on its way in is left out. On Ru(0001) its bound state already has a bond far longer than in the gas, and so is partly reacted. On chlorinated cristobalite the precursor is taken up by reacting (Ru(tmm)(CO)₃ → Ru(tmm)(CO)₂* + CO), at under 10^-10 s⁻¹. Its calculated uptake is at least tenfold faster on Ru(0001) by all 3 methods."}}, "run_times": {"about": "Measured hours of all the calculations that this pair draws on, most of which other records share. A card is a GPU.", "programs": ["dft", "dft", "PET-MAD-S 1.6.0", "dft-python", "simple-dftd3 1.7"], "r²SCAN+rVV10": {"core_hours": 1700.85}, "rev-vdW-DF2": {"core_hours": 156.19}, "optB88-vdW": {"core_hours": 168.51}, "HSE06-D3(BJ)": {"core_hours": 21.29, "card_hours": 0.01}, "ωB97M-V": {"core_hours": 70.36, "card_hours": 0.01}, "searches, and other runs": {"core_hours": 482.03, "card_hours": 0.19}}}